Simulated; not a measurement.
{"formula": "Ni2FeRhO6", "space_group": "R3", "property": "lattice thermal conductivity", "of": {"temperature_K": 300}, "method": {"name": "the phonons' Boltzmann equation with three-phonon, four-phonon and isotope scattering but none by electrons or spins, and wave-like tunnelling between branches, on forces from r²SCAN+U", "program": "The DFT code, phono3py 4.13 and FourPhonon 1.3, with our own scripts for the force constants", "known_error": "In our test on six metals, against the lattice's part in published calculations that have the electrons' scattering, three came within 15% and three were about 2 to 4 times too high, and four carbides and nitrides that we checked for their high values were 4 to 9 times too high."}, "notes": ["The conductivity is a mean over directions, for the perfect lattice as it is at 0 K, whether or not that survives to this temperature.", "The force constants were fitted to the forces in 142 randomly displaced supercells, without the long-range forces of Born charges, which need a gap.", "The forces are those of the ferrimagnetic state that was calculated, at 0 K. Heat that the spins carry is left out, and so is their scattering of phonons. That scattering would lower the lattice's part, above all where the spins are disordered.", "The strongest bonds set the cubic forces' share, which says little of a loosely held atom.", "The carriers' medians are weighted by the heat that each mode carries, and that of the free path needn't be the product of the other two. These medians follow whichever modes still carry the heat, so more scattering can raise them.", "Branches are counted from the lowest at each wavevector.", "The phonons' mesh has 1,089 wavevectors, and a listed mode's share of the heat is that of all its equivalent wavevectors together. The modes nearest Γ also stand for the longer waves that the mesh misses, so their shares, and those of the lowest frequencies, depend on the mesh.", "Tunnelling between branches is in the conductivity, and is left out of the shares of the heat and of the medians.", "The crystal is taken as perfectly ordered, and any mixing of its elements on one kind of site, as in a solid solution, would usually lower the conductivity, and greatly if their masses differ widely.", "An element's sites are numbered in the order in which the structure lists them.", "The heat capacity and the diffusivity too are the vibrations' alone.", "The supercells' electrons are smeared by 0.2 eV, which weakens any anomaly that comes from the Fermi surface.", "Wavevectors q are in the reciprocal axes of the conventional cell.", "The remaining notes are on the crystal's structure and ground state.", "r²SCAN+U can choose the wrong magnetic order, or give one to a crystal that really has none."], "caution": "Some of these results are doubtful; see the notes after them.", "values": {"conductivity_W_per_m_K": 13, "conductivity_by_axis_W_per_m_K": {"a": 14, "b": 14, "c": 13}, "isotopically_pure_conductivity_W_per_m_K": 13, "conductivity_in_100_nm_grains_W_per_m_K": 7.9, "conductivity_by_axis_within_one_100_nm_grain_W_per_m_K": {"a": 8.0, "b": 8.0, "c": 7.8}, "frequency_below_which_heat_is_carried_in_100_nm_grains_cm-1": {"50%": 111, "90%": 228}, "percent_of_heat_by_the_lowest_three_branches_in_100_nm_grains": 78, "lattice_thermal_diffusivity_mm2_per_s": 4.2, "isochoric_heat_capacity_MJ_per_m3_K": 3.21, "heat_carriers": {"median_free_path_nm": 54, "median_speed_km_per_s": 3.6, "median_lifetime_ps": 12, "percent_of_heat_capacity_that_carries_half_the_heat": 0.81}, "frequency_below_which_heat_is_carried_cm-1": {"50%": 85, "90%": 194}, "percent_of_heat_by_frequency_cm-1": {"0 to 25": 3, "25 to 50": 22, "50 to 75": 18, "75 to 100": 17, "100 to 125": 15, "125 to 150": 10, "150 to 175": 5, "175 to 200": 2, "200 to 225": 3, "225 to 250": 3, "over 250": 4}, "percent_of_heat_by_branch": {"1": 26, "2": 29, "3": 32, "4": 3, "5": 1, "6": 2, "7 to 30": 9}, "modes_that_carry_the_most_heat": [{"branch": 3, "at": "q = (1/11, 0, 0)", "equivalent_wavevectors": 6, "frequency_cm-1": 50, "speed_km_per_s": 7.1, "lifetime_ps": 55, "percent_of_heat": 7.8}, {"branch": 3, "at": "q = (0, 0, 1/3)", "equivalent_wavevectors": 2, "frequency_cm-1": 55, "speed_km_per_s": 6.7, "lifetime_ps": 75, "percent_of_heat": 4.3}, {"branch": 2, "at": "q = (1/11, 0, 0)", "equivalent_wavevectors": 6, "frequency_cm-1": 28, "speed_km_per_s": 3.9, "lifetime_ps": 88, "percent_of_heat": 3.8}, {"branch": 1, "at": "q = (1/11, 0, 0)", "equivalent_wavevectors": 6, "frequency_cm-1": 24, "speed_km_per_s": 3.5, "lifetime_ps": 75, "percent_of_heat": 2.7}, {"branch": 1, "at": "q = (0, 1/11, 1/3)", "equivalent_wavevectors": 6, "frequency_cm-1": 39, "speed_km_per_s": 3.6, "lifetime_ps": 65, "percent_of_heat": 2.4}, {"branch": 3, "at": "q = (1/11, 1/11, 0)", "equivalent_wavevectors": 6, "frequency_cm-1": 85, "speed_km_per_s": 6.9, "lifetime_ps": 22, "percent_of_heat": 2.3}, {"branch": 3, "at": "q = (1/11, 0, 1/3)", "equivalent_wavevectors": 6, "frequency_cm-1": 75, "speed_km_per_s": 6.8, "lifetime_ps": 17, "percent_of_heat": 2.3}, {"branch": 2, "at": "q = (0, 1/11, 1/3)", "equivalent_wavevectors": 6, "frequency_cm-1": 41, "speed_km_per_s": 3.8, "lifetime_ps": 47, "percent_of_heat": 2.0}], "heat_capacity_weighted_anharmonic_linewidth_percent_of_frequency": 1.4, "cubic_forces_at_classical_thermal_displacements_percent_of_harmonic": 16, "four_phonon_percent_of_heat_carrying_phonons_scattering": 3, "tunnelling_percent_of_conductivity": 2}, "structure": {"cell": {"a": 5.031, "c": 13.607}, "sites": [["Ni", "3a", 0, 0, 0], ["Ni", "3a", 0, 0, 0.4944], ["Fe", "3a", 0, 0, 0.203], ["Rh", "3a", 0, 0, 0.6938], ["O", "9b", 0.0314, 0.6698, 0.2649], ["O", "9b", 0.0316, 0.3543, 0.7637]], "relaxed_in": "r²SCAN+U (U = 2.4 eV on Ni and 2.5 eV on Fe)", "starting_structure": "a calculated one from the Alexandria database"}, "ground_state": {"method": "r²SCAN+U", "program": "dft", "energy_above_hull_meV_per_atom": 68, "magnetic_order": "ferrimagnetic"}, "notes_on_the_results": {"notes": ["In r²SCAN+U the crystal has no gap, or one of under 0.1 eV. Heat that electrons carry, which is most of a good metal's, is left out, and so is their scattering of phonons. In our test, InAs, InSb and black phosphorus, whose calculated gaps are under 0.1 eV, came within 13% of their measured conductivities. Cu, TiC and θ-TaN came within 15% of the lattice's part in published calculations that have that scattering, but W was 4 times as high. Al was about 2 to 3.5 times as high as published even without it. TiN, HfN, TaC and NbC, which were checked for their high values, were 4 to 9 times as high as published lattice parts.", "The conductivity would be 3% higher without four-phonon scattering, and unchanged in the relaxation-time approximation.", "Our own correction for the longest sound waves, which phono3py's mesh samples poorly, gives 13% of the conductivity.", "The grains' walls are taken to scatter every phonon. The conductivity in grains includes 0.26 W/(m K) of tunnelling, which was calculated again with the walls' scattering added to the modes' widths. The values by axis within one grain include tunnelling.", "By the fitted force constants, the lowest optical mode at Γ is 181 cm⁻¹, moving the atoms mostly along c, with 52% of its kinetic energy on Ni (27% on Ni1 and 25% on Ni2), 31% on Fe and 13% on Rh; and the lowest mode of the waves that double the cell, at q = (0, 0, 3/2), is 119 cm⁻¹, moving the atoms mostly perpendicular to c, with 39% of its kinetic energy on Rh, 30% on Ni (28% on Ni1) and 23% on O (12% on O2 and 10% on O1). A mode can be low because its atoms are heavy, so these shares needn't show which atom is held most loosely.", "A separate calculation of its harmonic spectrum, by frozen waves, found no imaginary mode at its own wavevectors.", "The remaining notes are on the crystal's structure and ground state.", "The Fe ions lie on a symmetry axis and, by a rough count from the net moment, may have their d level partly filled, and no run started from a Jahn–Teller distortion that alternates from ion to ion. So r²SCAN+U could have missed a gap that needs such a distortion, or an order of the orbitals or charges.", "The crystal comes out as a metal with its U, which suits insulators: a U favours moments, and an order of charges or orbitals that would open a gap can be missed.", "The ground state leaves out spin–orbit coupling, which is strong on Rh, and can change or remove the moments, and with them the order and any gap."]}, "run_times": {"this_property": ["Drawing of randomly displaced supercells: 2 s on 4 vCPUs (AMD EPYC).", "r²SCAN+U single point, 146 runs (spin-polarised): from 25 s (30 atoms, 60 k-points) to 3.7 min (50 atoms, 98 k-points) on 16 vCPUs, summing to 3.5 h.", "phono3py and FourPhonon, phonon Boltzmann transport with three-phonon scattering and randomly sampled four-phonon processes, after a fit of force constants to given forces (10 atoms, 1,089 three-phonon q-points): 4.8 min on 16 vCPUs (Intel Xeon).", "Together these used 57 vCPU-hours."]}}